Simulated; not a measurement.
{"title": "Later ligand exchange, on amorphous SiO₂ with 4.1 OH per nm²: first InMe₂(dmp) binds at O–H and loses Me as CH₄; and in this step the grafted group loses Me as CH₄ to another O–H", "sort": "later ligand exchange", "process": "Steps of this sort occur in a precursor's half-cycle of atomic layer deposition. These molecules and this surface are one of many combinations that were calculated for comparison, and need not be a working process.", "equation": "O–H* + O–InMe(dmp)* → (O)₂In(dmp)* + CH₄", "notation": "A star marks what is bound to the surface. The atoms before a grafted atom count the surface's hydrogens that its ligands have taken, and it may be bonded to more. Me is methyl and dmp is 3-dimethylaminopropyl.", "surface": "amorphous SiO₂ with 4.1 OH per nm², carrying the product of O–H* + InMe₂(dmp) → O–InMe(dmp)* + CH₄. Its In atom is bonded to one O of the face's own", "molecules": ["InMe₂(dmp), (3-dimethylaminopropyl)dimethylindium (DADI)", "CH₄, methane"], "series": [{"series": "on several surfaces: first InMe₂(dmp) binds at X–H and loses Me as CH₄; and in this step the grafted group loses Me as CH₄ to another X–H", "what_changes": "the surface", "here": "amorphous SiO₂ with 4.1 OH per nm²"}, {"series": "on amorphous SiO₂ with 4.1 OH per nm²: first a precursor of In binds at O–H and loses Me as CH₄; and in this step the grafted group loses Me as CH₄ to another O–H", "what_changes": "the rest of the precursor", "here": "InMe₂(dmp)"}], "method": {"slab": "The slab was cut from a glass that the learned potential PET-MAD-S 1.6 quenched from the melt, and that r²SCAN+rVV10 relaxed to zero stress. Its lower part is held, and the cut bonds there are capped with H or OH. That potential chose which silanols to condense, and annealed the top, and r²SCAN+rVV10 then chose among several forms. This is one patch of 1.5 nm² of one glass, whose sites differ from each other and from other patches'. It has strained small rings, and hollows about 5 Å deep. The first exchange was kept to silanols with another Si's within 3.2 Å, so that a second is in reach. For this record DFT relaxed all but the 34 held atoms of the slab's 123 (InSi₂₉C₆H₂₆NO₆₀), in a periodic cell of 12.05 by 12.04 Å at 91° (1.45 nm²) that is 27.5 Å high. Any DFT that went into making the slab beforehand, as for its lattice constants, was done in our DFT code, another plane-wave PAW code.", "dft": "Plane-wave PAW DFT in VASP 6.6.1, with a cutoff of 500 eV, the Γ point alone, Gaussian smearing of 0.01 eV and a dipole correction. Each gas is one molecule in a box, at the same cutoff. The PAW datasets are VASP's C_GW_new, H_GW, In_d, N_GW_new, O_GW_new and Si, whose projectors are applied in real space on slabs. Structures were converged on r²SCAN+rVV10's own forces, to 0.03 eV/Å unless a doubt says otherwise, by our optimiser, in which a learned potential only chooses the next point. Each energy is then a single point from a fresh start, with its total moment held at a whole number. Where a closed shell on a slab had orbitals that polarise easily, or a narrow gap, a start with opposed moments was tried too, and a triplet if that won, if the gap was narrow or, in r²SCAN+rVV10, if one atom had filled and empty levels close together. A molecule with a small gap was tried at other total moments. Other methods began from r²SCAN+rVV10's moments, and on a slab kept an open shell's total. The lowest state is given, and that search can miss a lower one. The values in HSE06-D3(BJ), rev-vdW-DF2 and RPBE are such single points on r²SCAN+rVV10's structures, and not those methods' own minima or saddles. RPBE has no dispersion term, so can put a state that dispersion binds, as it does a large adsorbed molecule, far too high. Short launches in RPBE start each run, seed its spins, and print the charges of r²SCAN+rVV10's orbitals, which they then hold still. Their energies and forces, of which VASP can warn, aren't used.", "search": "Paths were searched with the potential PET-MAD (PET-MAD-S 1.6, learned from r²SCAN without spin), with D3(BJ) added. From 4 choices of reacting atoms it relaxed 224 poses with the bonds half made, tried to climb from 32 of them to saddles, and drove the bonds from 20 other starts, and found 39 paths, repeats included. The choices were of these sorts: at an OH bonded to one Si, with that group's own hydrogen; at an OH bonded to one Si, with the proton of a neighbour, an OH bonded to one Si. A second learned potential made 171 further searches for saddles. 6 of the lowest paths were then tried in DFT. The record gives one that runs downhill from the gas if there is one, and otherwise the lowest, preferring those without side reactions. Each saddle has a negative curvature in DFT, and was followed down on both sides. A lower path, or another reaction altogether, may exist.", "zero_point_terms": "They are harmonic, from the vibrations of 13 atoms at and around the reacting bonds, with all the others held. Each is for r²SCAN+rVV10's own states, and needn't suit a method whose value is between others. DFT's are from central differences of 0.03 Å, which soften the turning of an X–H, so that a free H₂'s or HF's reads up to about 200i cm⁻¹. "}, "known_errors": ["This sort of step missed our check against measurements. Against 4 measured apparent activation energies, of silanes with silica's OH and of water with Al–CH₃, with zero-point terms added, r²SCAN+rVV10 was off by 0.27 eV on average (31% of their mean size), and too low in 2. On the same structures the error was 0.26 eV (30%) in HSE06-D3(BJ), 0.28 eV (33%) in rev-vdW-DF2, 0.48 eV (56%) in RPBE. Of 5 differences over 0.3 eV between those cases, r²SCAN+rVV10 had the right sign in 3, and was off by 0.45 eV (55%) on average. One reference was measured in supercritical CO₂, and one is our slope through two measured rates. No barrier of a metal precursor, or on a nitride, was checked. As a rough test of energies, one molecule's ligand exchanges in r²SCAN+rVV10 released this share of a whole cycle's measured heat, which includes the film's condensation: 72% for Al₂O₃. These checks, and any counts of repeated searches, are from calculations in our DFT code, another code. On our DFT code's structures for 81 cases, VASP's barriers and energies differed from that code's by a mean 0.016 eV in r²SCAN+rVV10 (1.4% of their mean size), by 0.009 eV or less in HSE06-D3(BJ) and RPBE (under 1%), and by 0.031 eV in rev-vdW-DF2 (3%). In the 38 quickest of 64 cases that were repeated whole, r²SCAN+rVV10's values differed by a median 0.013 eV (1%). But three of those searches ended with another path or site, and had values up to fourfold, or 1.5 eV, apart.", "In 97 random steps of this kind, searched with one potential, a second search with twice the tries found a path more than 0.1 eV lower, or one with no barrier, in 16, where barriers averaged 0.9 eV. Three slower ones hadn't ended, and neither search can find a mechanism that wasn't among its routes.", "In our DFT code, a finer k-mesh moved barriers and reaction energies by under 0.01 eV on average (under 1%), and by 0.17 eV at most.", "Energies are electronic ones, extrapolated to no smearing, with no zero-point, thermal or entropy terms and no spin–orbit coupling. They hold for this slab and coverage, and the slab's size wasn't varied for this case."], "doubts": ["Some of these results are doubtful; see the notes after them."], "reacting_bonds": {"site_and_mechanism": "at an OH bonded to one Si, with that group's own hydrogen", "bonds_to_form": ["H95–C102", "In101–O94"], "bonds_to_break": ["O94–H95", "In101–C102"]}, "outcome": "One saddle was found on the path.", "values": [{"quantity": "barrier", "definition": "The energy of the saddle less that of the surface before the step.", "eV": {"r²SCAN+rVV10": 1.27, "HSE06-D3(BJ)": 1.44, "rev-vdW-DF2": 1.39, "RPBE": 1.58}, "agreement": "The slab's 3 methods with dispersion span 0.17 eV, or 13% of r²SCAN+rVV10's value.", "zero_point_term_to_add_eV": {"r²SCAN+rVV10": -0.14}}, {"quantity": "reverse barrier", "definition": "The energy of the saddle less that of the path's end.", "eV": {"r²SCAN+rVV10": 1.58, "HSE06-D3(BJ)": 1.61, "rev-vdW-DF2": 1.54, "RPBE": 1.83}, "agreement": "The slab's 3 methods with dispersion span 0.07 eV, or 4% of r²SCAN+rVV10's value.", "zero_point_term_to_add_eV": {"r²SCAN+rVV10": -0.12}}, {"quantity": "reaction energy", "definition": "The energy of the products apart less that of the surface before the step. It's negative where the step releases energy. The surface after was relaxed from this path's end, and may not be in its lowest form.", "eV": {"r²SCAN+rVV10": -0.12, "HSE06-D3(BJ)": 0.0, "rev-vdW-DF2": -0.01, "RPBE": -0.37}, "agreement": "The slab's 3 methods with dispersion span 0.12 eV, or 100% of r²SCAN+rVV10's value. RPBE, without dispersion, has the same sign as r²SCAN+rVV10.", "zero_point_term_to_add_eV": {"r²SCAN+rVV10": -0.04}}, {"quantity": "reaction energy to the lowest product found", "definition": "The same equation's energy, to the lowest product of a separate search over sites and conformers, which a learned potential proposed and DFT relaxed. No path to that product was calculated. This case's series take this value. Its route or site, before it relaxed: at an OH bonded to one Si, with that group's own hydrogen. In it O96 is bonded to Si72 and In101; In101 is bonded to O98, O96, C106 and N109. It's the lower of the two in r²SCAN+rVV10, but in RPBE the product of the plain reaction energy lies lower.", "eV": {"r²SCAN+rVV10": -0.25, "HSE06-D3(BJ)": -0.14, "rev-vdW-DF2": -0.16, "RPBE": -0.32}, "agreement": "The slab's 3 methods with dispersion agree on the sign, and span 0.11 eV, or 44% of r²SCAN+rVV10's value. RPBE, without dispersion, has the same sign as r²SCAN+rVV10."}, {"quantity": "reaction energy before anything leaves", "definition": "The energy of the path's end less that of the surface before the step.", "eV": {"r²SCAN+rVV10": -0.3, "HSE06-D3(BJ)": -0.17, "rev-vdW-DF2": -0.15, "RPBE": -0.25}, "agreement": "The slab's 3 methods with dispersion agree on the sign, and span 0.15 eV, or 50% of r²SCAN+rVV10's value. RPBE, without dispersion, has the same sign as r²SCAN+rVV10.", "zero_point_term_to_add_eV": {"r²SCAN+rVV10": -0.02}}, {"quantity": "desorption energy of what leaves", "definition": "The energy of the products apart less that of the path's end. It includes the surface's relaxation afterwards, and no barrier to it was searched for.", "eV": {"r²SCAN+rVV10": 0.18, "HSE06-D3(BJ)": 0.17, "rev-vdW-DF2": 0.14, "RPBE": -0.12}, "agreement": "The slab's 3 methods with dispersion agree on the sign, and span 0.04 eV, or 22% of r²SCAN+rVV10's value. RPBE, without dispersion, has the opposite sign to r²SCAN+rVV10.", "zero_point_term_to_add_eV": {"r²SCAN+rVV10": -0.03}}], "rate_constants": {"about": "log₁₀ of rates in s⁻¹ over one saddle at one site, by harmonic transition-state theory. Each takes its method's energies, and r²SCAN+rVV10's quantum vibrations of the atoms that the zero-point terms cover, with those under 50 cm⁻¹ raised to that. The spread is that of the methods with dispersion. It isn't the whole error, since tunnelling, other paths, anharmonic motion and the other atoms' entropy are left out. None is given where a barrier is too low for the theory, or from a molecule that the method binds by under 3kT. They haven't been checked against measurements, and aren't rates of growth or etching.", "tables": [{"of": "From the surface before the step over the saddle.", "rates": [{"celsius": 100, "log10_per_second": {"r²SCAN+rVV10": -2.7, "HSE06-D3(BJ)": -5.0, "rev-vdW-DF2": -4.3, "RPBE": -6.8}, "spread_in_decades": 2.3}, {"celsius": 200, "log10_per_second": {"r²SCAN+rVV10": 0.6, "HSE06-D3(BJ)": -1.2, "rev-vdW-DF2": -0.7, "RPBE": -2.7}, "spread_in_decades": 1.8}, {"celsius": 300, "log10_per_second": {"r²SCAN+rVV10": 2.7, "HSE06-D3(BJ)": 1.2, "rev-vdW-DF2": 1.7, "RPBE": 0.0}, "spread_in_decades": 1.5}, {"celsius": 400, "log10_per_second": {"r²SCAN+rVV10": 4.2, "HSE06-D3(BJ)": 2.9, "rev-vdW-DF2": 3.3, "RPBE": 1.9}, "spread_in_decades": 1.3}]}, {"of": "Backwards from the path's end over the saddle. The molecule can desorb instead, so this doesn't rank gases by how readily they react.", "rates": [{"celsius": 100, "log10_per_second": {"r²SCAN+rVV10": -8.1, "HSE06-D3(BJ)": -8.6, "rev-vdW-DF2": -7.7, "RPBE": null}, "spread_in_decades": 0.9}, {"celsius": 200, "log10_per_second": {"r²SCAN+rVV10": -4.0, "HSE06-D3(BJ)": -4.4, "rev-vdW-DF2": null, "RPBE": null}}, {"celsius": 300, "log10_per_second": {"r²SCAN+rVV10": -1.4, "HSE06-D3(BJ)": null, "rev-vdW-DF2": null, "RPBE": null}}]}]}, "notes": ["HSE06-D3(BJ)'s exact exchange is on VASP's coarser grid (PRECFOCK = Fast). "], "states": {"about": "All of these are r²SCAN+rVV10's, unless a key names another method. An atom's number is its place in the cell, and a bonded neighbour is any atom within about 1.3 times the sum of the covalent radii, which at a saddle can be a mere contact. Energies count from the surface before the step, with any arriving gas far away. An imaginary wavenumber is from DFT's curvature along a direction that the optimiser's model gave, so its size is roughly a lower limit. Stiff vibrations are the harmonic ones above 1300 cm⁻¹, of the atoms around the reacting bonds alone. A slab's gap and edges are those of the whole thin slab at its k-points, surface states and underside included, so they aren't the material's own. Where a molecule has no bound empty level, its LUMO is a state of its box. The dipole is the whole cell's, and is positive where its positive end is on top. Bader's charges are from VASP's smooth valence density, in basins that critic2 found, and in tests lay up to 0.23 e from those of our DFT code (about 6% of Si's, and 10% of H's). ", "in_order": [{"state": "the surface before the step", "is": "a minimum", "energy_eV": 0.0, "lengths_Å": {"H95–C102": 4.46, "In101–O94": 4.61, "O94–H95": 0.97, "In101–C102": 2.14}, "bonded_neighbours_Å": {"O94": "H95 0.97, Si72 1.62", "H95": "O94 0.97", "In101": "C102 2.14, C106 2.17, O98 2.17, N109 2.35", "C102": "H105 1.09, H103 1.09, H104 1.09, In101 2.14"}, "bader_charges_e": {"O94": -1.5, "H95": 0.7, "In101": 1.34, "C102": -0.26}, "gap_eV": {"r²SCAN+rVV10": 4.57, "HSE06-D3(BJ)": 5.32}, "band_edges_from_the_vacuum_eV": {"r²SCAN+rVV10": {"highest_filled": -6.17, "lowest_empty": -1.6}, "HSE06-D3(BJ)": {"highest_filled": -6.69, "lowest_empty": -1.37}}, "dipole_e_Å": -0.25}, {"state": "the path's start", "is": "a minimum", "energy_eV": 0.0, "lengths_Å": {"H95–C102": 4.47, "In101–O94": 4.61, "O94–H95": 0.97, "In101–C102": 2.14}}, {"state": "the saddle", "is": "a saddle", "energy_eV": 1.27, "lengths_Å": {"H95–C102": 1.41, "In101–O94": 2.39, "O94–H95": 1.24, "In101–C102": 2.38}, "angles_deg": {"O94–H95–C102": 171, "In101–C102–H95": 61, "H95–O94–In101": 61, "C102–In101–O94": 67}, "imaginary_wavenumber_per_cm": 1203, "bonded_neighbours_Å": {"O94": "H95 1.24, Si72 1.60, In101 2.39", "H95": "O94 1.24, In101 2.09", "In101": "O98 2.08, O94 2.39, H95 2.09, C106 2.18, C102 2.38, N109 2.32", "C102": "H104 1.09, H105 1.10, H103 1.10, In101 2.38"}, "bader_charges_e": {"O94": -1.48, "H95": 0.46, "In101": 1.57, "C102": -0.43}, "gap_eV": {"r²SCAN+rVV10": 4.6, "HSE06-D3(BJ)": 5.33}, "dipole_e_Å": 0.0}, {"state": "the path's end", "is": "a minimum", "energy_eV": -0.3, "lengths_Å": {"H95–C102": 1.09, "In101–O94": 2.02, "O94–H95": 2.78, "In101–C102": 3.37}, "bonded_neighbours_Å": {"O94": "Si72 1.59, In101 2.02", "H95": "C102 1.09", "In101": "O94 2.02, O98 2.08, C106 2.15, N109 2.32", "C102": "H103 1.09, H104 1.09, H95 1.09, H105 1.09"}, "bader_charges_e": {"O94": -1.47, "H95": -0.07, "In101": 1.61, "C102": 0.13}, "gap_eV": {"r²SCAN+rVV10": 5.17, "HSE06-D3(BJ)": 5.98}, "dipole_e_Å": 0.15}, {"state": "the surface after the step", "is": "a minimum", "lengths_Å": {"In101–O94": 2.02}, "stiff_vibrations_per_cm": [1442, 3052, 3122], "bonded_neighbours_Å": {"O94": "Si72 1.59, In101 2.02", "In101": "O94 2.02, O98 2.07, C106 2.15, N109 2.30"}, "bader_charges_e": {"O94": -1.47, "In101": 1.6}, "gap_eV": {"r²SCAN+rVV10": 5.12, "HSE06-D3(BJ)": 5.93}, "band_edges_from_the_vacuum_eV": {"r²SCAN+rVV10": {"highest_filled": -6.46, "lowest_empty": -1.34}, "HSE06-D3(BJ)": {"highest_filled": -7.06, "lowest_empty": -1.13}}, "dipole_e_Å": 0.17}, {"state": "the leaving gas", "is": "a molecule of CH₄", "lengths_Å": {"H95–C102": 1.09}, "bonded_neighbours_Å": {"H95": "C102 1.09", "C102": "H95 1.09, H104 1.09, H103 1.09, H105 1.09"}, "bader_charges_e": {"H95": 0.0, "C102": 0.06}, "homo_lumo_gap_eV": {"r²SCAN+rVV10": 9.68, "HSE06-D3(BJ)": 10.15}}]}, "structures": {"about": "Positions in Å of the reacting groups and the atoms that hold them, with the vacuum along +z. The slab is periodic in its plane, so two bonded atoms may be printed a cell apart. The minima and saddles are r²SCAN+rVV10's.", "the path's start": "Si72 8.28 6.35 14.72; O94 7.12 7.25 15.40; H95 7.05 8.19 15.19; O98 7.20 2.93 16.09; In101 5.55 3.42 17.42; C102 6.38 5.14 18.38; H103 7.38 4.90 18.74; H104 6.46 5.94 17.64; H105 5.77 5.47 19.22; C106 4.25 1.69 17.43; N109 4.07 4.18 15.77", "the saddle": "Si72 8.53 5.78 14.61; O94 7.32 5.93 15.66; H95 7.52 5.87 16.88; O98 7.47 2.91 16.07; In101 6.16 4.28 16.93; C102 7.55 5.68 18.27; H103 8.47 6.28 18.21; H104 6.83 6.25 18.85; H105 7.84 4.79 18.85; C106 4.51 3.40 18.04; N109 4.45 5.17 15.64", "the path's end": "Si72 8.46 5.77 14.59; O94 7.21 5.93 15.57; H95 8.86 5.81 17.80; O98 7.44 2.88 16.10; In101 6.34 4.53 16.73; C102 9.19 5.01 18.47; H103 10.26 5.13 18.64; H104 8.66 5.08 19.42; H105 9.00 4.04 18.01; C106 5.42 4.39 18.67; N109 4.19 4.18 15.93"}, "notes_on_the_results": {"doubts": ["The step draws O98 and O94, which are to hold In101, from 4.4 to 3.1 Å apart. Its energies include any strain of that, and may be far lower at a closer pair."]}, "run_times": ["search for the lowest product with the learned potential PET-MAD and D3(BJ), 2 runs (123 to 128 atoms): 377 to 665 s each on 16 vCPUs (Intel Xeon).", "first guesses at the step's saddles with the learned potential PET-MAD and D3(BJ), 2 runs (123 to 128 atoms): 348 to 816 s each on 16 vCPUs (AMD EPYC, Intel Xeon).", "relaxations with a learned potential, and not DFT, 2 runs (118 to 123 atoms): 30 to 55 s each on one shared H100.", "checks of the proposed structures with the learned potential PET-MAD and D3(BJ), 3 runs (123 to 128 atoms): 51 to 149 s each on 8 vCPUs (AMD EPYC, Intel Xeon).", "r²SCAN+rVV10 relaxation in VASP, with the learned potential PET-MAD choosing the steps, 9 runs (101 to 123 atoms): 253 to 826 s each on 32 vCPUs (AMD EPYC, Intel Xeon).", "r²SCAN+rVV10 single point in VASP, after a rough start in RPBE, 12 runs (101 to 123 atoms): 195 to 631 s each on 32 vCPUs (AMD EPYC, Intel Xeon).", "r²SCAN+rVV10 relaxation of a molecule in VASP, with the learned potential PET-MAD choosing the steps, 3 runs (5 to 27 atoms): 68 to 594 s each on 8 vCPUs (AMD EPYC, Intel Xeon).", "r²SCAN+rVV10 single point of a molecule in VASP, after a rough start in RPBE, 3 runs (5 to 27 atoms): 90 to 285 s each on 8 vCPUs (AMD EPYC, Intel Xeon).", "search for the step's paths with the learned potential PET-MAD and D3(BJ) (123 atoms): 5,719 s on 16 vCPUs (AMD EPYC).", "searches for saddles and their ends with a learned potential, and not DFT, 3 runs (123 atoms): 38 to 195 s each on one shared H100.", "turning groups about their bonds, with no energies: 2 s on 4 vCPUs (AMD EPYC).", "r²SCAN+rVV10 search for saddles and their ends in VASP, with the learned potential PET-MAD choosing the steps (123 atoms): 6,383 s on 32 vCPUs (Intel Xeon).", "rev-vdW-DF2 single point in VASP, after a rough start in RPBE, 5 runs (118 to 123 atoms): 168 to 264 s each on 16 vCPUs (AMD EPYC, Intel Xeon).", "RPBE single point in VASP, after a rough start in RPBE, 5 runs (118 to 123 atoms): 144 to 226 s each on 16 vCPUs (AMD EPYC, Intel Xeon).", "HSE06-D3(BJ) single point in VASP, after a rough start in RPBE, 5 runs (118 to 123 atoms): 293 to 554 s each on 32 vCPUs (AMD EPYC, Intel Xeon).", "rev-vdW-DF2 single point of a molecule in VASP, after a rough start in RPBE (5 atoms): 50 s on 8 vCPUs (Intel Xeon).", "RPBE single point of a molecule in VASP, after a rough start in RPBE (5 atoms): 20 s on 8 vCPUs (AMD EPYC).", "HSE06-D3(BJ) single point of a molecule in VASP, after a rough start in RPBE (5 atoms): 36 s on 8 vCPUs (Intel Xeon).", "r²SCAN+rVV10 force constants by finite differences in VASP, 4 runs (118 to 123 atoms): 3,615 to 7,390 s each on 32 vCPUs (AMD EPYC, Intel Xeon).", "r²SCAN+rVV10 force constants by finite differences in VASP (5 atoms): 501 s on 8 vCPUs (AMD EPYC)."]}